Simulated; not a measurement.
{"formula": "Ba2Mg3GaGe4", "space_group": "P-4m2", "property": "electric field gradients and quadrupole couplings", "method": {"name": "r²SCAN", "program": "dft", "known_error": "In our tests on 74 crystals, 83 quadrupole couplings of various elements lay typically 10% from the measured ones, and within 25% four times in five, though small ones can be far off."}, "notes": ["The gradients are for atoms at rest. Vzz is the tensor's principal value of largest size. A coupling is the size of eQVzz/h, for the isotope's tabulated quadrupole moment Q (Stone, IAEA, INDC(NDS)-0833, 2021). A site's number counts its element's sites in the structure's order."], "caution": "Some of these results are doubtful; see the notes after them.", "structure": {"cell": {"a": 4.68, "c": 11.056}, "sites": [["Ba", "2g", 0, 0.5, 0.2534], ["Mg", "1a", 0, 0, 0], ["Mg", "2g", 0, 0.5, 0.6239], ["Ga", "1b", 0.5, 0.5, 0], ["Ge", "1c", 0.5, 0.5, 0.5], ["Ge", "1d", 0, 0, 0.5], ["Ge", "2g", 0, 0.5, 0.8699]], "relaxed_in": "r²SCAN", "starting_structure": "a calculated one from the Alexandria database"}, "values": {"sites": {"Ba": {"Vzz_1e21_V_per_m2": -1.9, "asymmetry": 0.89, "isotope": "137Ba", "quadrupole_coupling_size_MHz": 10.8, "highest_NQR_line_MHz": 6.08}, "Mg1": {"Vzz_1e21_V_per_m2": -0.36, "asymmetry": 0.0, "isotope": "25Mg", "quadrupole_coupling_size_MHz": 1.74, "highest_NQR_line_MHz": 0.521}, "Mg2": {"Vzz_1e21_V_per_m2": -0.32, "asymmetry": 0.2, "isotope": "25Mg", "quadrupole_coupling_size_MHz": 1.54, "highest_NQR_line_MHz": 0.457}, "Ga": {"Vzz_1e21_V_per_m2": -1.44, "asymmetry": 0.0, "Vzz_axis": "along c", "isotope": "69Ga", "quadrupole_coupling_size_MHz": 5.94, "highest_NQR_line_MHz": 2.97}, "Ge1": {"Vzz_1e21_V_per_m2": -16.0, "asymmetry": 0.0, "isotope": "73Ge", "quadrupole_coupling_size_MHz": 75.8, "highest_NQR_line_MHz": 12.6}, "Ge2": {"Vzz_1e21_V_per_m2": -16.7, "asymmetry": 0.0, "isotope": "73Ge", "quadrupole_coupling_size_MHz": 79.1, "highest_NQR_line_MHz": 13.2}, "Ge3": {"Vzz_1e21_V_per_m2": 11.4, "asymmetry": 0.79, "isotope": "73Ge", "quadrupole_coupling_size_MHz": 53.8, "highest_NQR_line_MHz": 8.5}}}, "ground_state": {"method": "r²SCAN", "program": "dft", "energy_above_hull_meV_per_atom": 57, "magnetic_order": "none"}, "notes_on_the_results": {"notes": ["By Löwdin's projections, Ga's p orbital along the axis of Vzz holds 0.67 electrons, and the two across it 0.69 each on average. These counts move charge from anions to cations, so they compare only between sites with like neighbours, and to about 0.03 electron. In our tests an imbalance of under 0.2 electron followed the gradient poorly.", "At Ba, Mg1, Mg2, Ge1, Ge2 and Ge3, a coarser mesh of k-points may change the gradient by up to a quarter, or by 0.04 × 10²¹ V/m² where it is small.", "Where the asymmetry is near 1, Vzz's sign and axis say little."]}, "run_times": {"this_property": ["r²SCAN single point with electric field gradients, 2 runs (10 atoms): 16 s (768 k-points) and 26 s (1,620 k-points) on 16 vCPUs (AMD EPYC).", "r²SCAN single point (10 atoms, 384 k-points): 39 s on 4 vCPUs (AMD EPYC).", "Together these used 14 vCPU-minutes."]}}